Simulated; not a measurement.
{"compound": "Rh(cod)(C5H6B)", "formula": "C13H18BRh", "g_per_mol": 288.0, "ligands_with_charges_guessed_from_their_bond_lengths": {"cod": "C1CC=CCCC=C1, bound by 4 C", "C5H6B": "B1C=CC=C[CH-]1, bound by 1 B and 5 C"}, "crystal": "The start is a measured structure (at 293 K, Yuan et al., 2011, doi:10.1021/om200396k; COD 4063579). Some of its sites were disordered, and only one of each was kept. As it's used here, it's in P2_1/c and is made of molecules, with 4 C13H18BRh in a primitive cell.", "method": "Plane-wave PAW DFT in VASP 6.6.1, at 520 eV, without spin–orbit coupling. rev-vdW-DF2 relaxed the crystal, with its cell and in its starting symmetry unless a mode at Γ proved clearly unstable, and the free molecule. r²SCAN-D4, r²SCAN+rVV10 and, in all but the dearest crystals, PBE0-D4 are single points on those structures. The compound is taken to stay this crystal and to evaporate whole: melting, other crystal forms, the loss of a ligand and decomposition weren't calculated, so a value doesn't show that it can be sublimed. Each molecule is in a cube that keeps it over 9 Å from its images, with a dipole correction. The crystal's k-mesh is 2×2×2 for its energies, in a primitive cell of 8.2×10.8×13.1 Å, and repeats over at least 10.5 Å for its relaxation. PBE0's exact exchange is cut off at 7 Å in both phases. No larger or smaller molecule was tried in the vapour. Its vibrations weren't calculated, so it has no vapour pressure, and the crystal's stability is untested.", "known_errors": ["In a check against measurements, rev-vdW-DF2 met our marks for enthalpies and temperatures, but missed our mark for changes between like compounds. They're mostly halides, carbonyls, cyclopentadienyls and β-diketonates, with no amide or alkoxide. Some vibrations, single points and gases' shapes were redone after its first scores.", "On 69 measured crystals the enthalpy's mean error was 13% in rev-vdW-DF2, 13% in r²SCAN-D4, 19% in r²SCAN+rVV10 and 11% in PBE0-D4, with biases of +8%, +3%, +17% and +3%. Part of that is the measurements', as two of one compound differ by 13% on average, in the 39 that have several. In rev-vdW-DF2 the change between 92 like pairs was off by 14 kJ/mol (81% of its mean size), with the right sign in 40 of the 53 changes of 10 kJ/mol or more.", "On 29, the kelvins at which a measured pressure is reached were off by 8%, 12%, 8% and 12%, in that order of methods, and the pressures by a mean 1.0, 1.6, 1.0 and 1.7 powers of ten. For the 16 metal-organics, hypothetical packings included, log10 of the calculated pressure over the measured one averaged +1.2, +1.9, +0.1 and +2.4, and 9 M(acac)3's entropies of sublimation were 12 to 20% too high, which r²SCAN+rVV10's high enthalpies offset.", "Hypothetical packings were off by 24% in 25 enthalpies and 15% in 6 temperatures, in rev-vdW-DF2. The worst temperature, ZrBr4's, was off by -44%.", "A second DFT program, our DFT code, repeated 44 early crystals' static energies on the same structures. It differed by a mean 1.5% in r²SCAN+rVV10, but was always lower in rev-vdW-DF2: by 4 to 7% for compounds with carbon, and by up to 18% for halides.", "In small crystals, 680 eV (six tested) or finer grids (five) moved the static energies by 0.6% at most. Another 3 Å on the least vacuum and the mesh's least repeat (eleven) moved them by up to 0.3%, or 2% in SbI3. A larger cell for the vibrations moved six crystals' entropies by up to 1.6%, and their lowest optical modes by up to 7%, but in 39 whose first cell had forces of over 0.04 eV/Å it moved the entropy by up to 6%, and in 17 of those a low mode by 10 to 58%. ", "For a random 30 early molecules of over 35 atoms, a longer search of the gas's shapes, from another seed, gained at most 0.6 kJ/mol (0.3% of the static energy). "], "spin": {"net_unpaired_electrons": "0", "about": "No other spin of the crystal's own molecule was calculated."}, "sublimation": [{"change": "Rh(cod)(C5H6B), crystal → Rh(cod)(C5H6B), gas", "static_energy_kJ_per_mol": {"rev-vdW-DF2": 103.1, "r²SCAN-D4": 93.3, "r²SCAN+rVV10": 105.3, "PBE0-D4": 92.7, "range": "12.6 kJ/mol, 13% of their mean size"}, "enthalpy_at_298_K_kJ_per_mol_guessed_as_2RT_less": {"rev-vdW-DF2": 98.1, "r²SCAN-D4": 88.4, "r²SCAN+rVV10": 100.4, "PBE0-D4": 87.7, "range": "12.7 kJ/mol, 14% of their mean size"}}], "parts_of_the_first_static_energy_kJ_per_mol": {"parting_the_rigid_molecules_in_rev-vdW-DF2": 105.5, "their_relaxing_in_the_gas_in_rev-vdW-DF2": -2.4, "the_D4_term_of_r²SCAN-D4": 64.8, "the_D4_term_of_PBE0-D4": 104.1}, "in_rev-vdW-DF2": {"mean_bonds_Å": {"measured": {"Rh–B": 2.277, "Rh–C": 2.206}, "relaxed_crystal": {"Rh–B": 2.369, "Rh–C": 2.232}, "gas": {"Rh–B": 2.364, "Rh–C": 2.228}}, "crystal": {"density_g_per_cm3": 1.696, "short_contacts_between_molecules_Å": {"H···H": 2.02, "C···H": 2.75, "B···H": 3.04}, "space_group": "P2_1/c", "hall_symbol": "-P 2ybc", "cell_Å_and_degrees": [8.213, 13.137, 10.816, 90.0, 104.807, 90.0], "fractional_sites": "Rh 0.8974 0.6058 0.2417; C 0.5486 0.6604 0.0630; C 0.5886 0.4851 0.2600; C 0.6031 0.7535 0.1498; C 0.5746 0.5821 0.3361; C 0.1350 0.5755 0.4110; C 0.1373 0.6993 0.2242; C 0.6861 0.5799 0.0806; C 0.7005 0.4985 0.1695; C 0.7409 0.7295 0.2689; C 0.7303 0.6492 0.3546; C 0.1129 0.4945 0.3233; C 0.1167 0.6142 0.1432; C 0.0959 0.5146 0.1905; B 0.1440 0.6853 0.3661; H 0.1503 0.7566 0.4373; H 0.5126 0.6853 0.9622; H 0.4344 0.6256 0.0810; H 0.4619 0.4577 0.2073; H 0.6434 0.4239 0.3275; H 0.4932 0.7867 0.1770; H 0.6498 0.8134 0.0962; H 0.5562 0.5609 0.4304; H 0.4620 0.6265 0.2885; H 0.1322 0.5555 0.5089; H 0.1398 0.7737 0.1785; H 0.7336 0.5654 0.9963; H 0.7563 0.4273 0.1462; H 0.8221 0.7940 0.3092; H 0.8067 0.6581 0.4532; H 0.0977 0.4158 0.3518; H 0.1069 0.6231 0.0410; H 0.0701 0.4510 0.1231"}, "gas": {"Rh(cod)(C5H6B)": {"search": "The learned potential OrbMol-v2 relaxed 16 shaken starts, with any groups turned, and no other isomer tried. DFT relaxed the shape that it has in the crystal's start, and the potential's lowest. The first ended lower, by 2.1 kJ/mol. One ring was then turned halfway to its next atom and it was relaxed again, which gained under 0.3 kJ/mol, if anything.", "ligand_atoms_at_bonding_distance": "Rh has 1 B and 9 C", "dipole_D": 2.88, "structure_Å": "Rh 0.279 -0.027 -0.007; C -2.189 1.624 0.850; C -2.086 0.144 -1.898; C -2.027 0.498 1.885; C -2.565 -0.885 -0.859; C 1.881 -1.586 -0.766; C 2.063 -0.329 1.491; C -1.001 1.689 -0.104; C -0.978 1.029 -1.365; C -1.228 -0.673 1.350; C -1.443 -1.292 0.090; C 2.073 -0.357 -1.414; C 2.257 0.860 0.772; C 2.184 0.856 -0.658; B 1.815 -1.653 0.761; H 1.535 -2.667 1.349; H -2.290 2.590 1.370; H -3.119 1.496 0.272; H -2.932 0.756 -2.272; H -1.687 -0.393 -2.775; H -3.012 0.156 2.263; H -1.486 0.894 2.761; H -2.944 -1.781 -1.376; H -3.414 -0.491 -0.279; H 1.700 -2.454 -1.409; H 2.014 -0.236 2.582; H -0.382 2.589 -0.014; H -0.359 1.488 -2.146; H -0.755 -1.291 2.123; H -1.096 -2.326 -0.007; H 2.059 -0.278 -2.506; H 2.385 1.823 1.276; H 2.262 1.806 -1.193"}}}, "doubts": ["Some of these results are doubtful; see the notes after them."], "notes_on_the_results": {"doubts": ["In the relaxed crystal Rh–B is over 4% from the measured length, so the spin, the functional or the measured structure may be wrong."]}, "run_times": ["r²SCAN single point on a molecule, to choose its spin, in VASP (33 atoms): 60 s on 16 vCPUs (Intel Xeon).", "rev-vdW-DF2 relaxation of a crystal and its cell in VASP (132 atoms): 2,068 s on 16 vCPUs (AMD EPYC).", "single points on a crystal, up to r²SCAN+rVV10, in VASP (132 atoms): 650 s on 16 vCPUs (Intel Xeon).", "single points on a crystal, up to PBE0, in VASP (132 atoms): 5,771 s on 16 vCPUs (AMD EPYC).", "rev-vdW-DF2 single point on a molecule in its crystal's shape, in VASP (33 atoms): 114 s on 16 vCPUs (AMD EPYC).", "a search of a molecule's shapes, with the learned potential OrbMol-v2 (33 atoms): 78 s on 8 vCPUs (AMD EPYC).", "rev-vdW-DF2 relaxation of a molecule in VASP, 3 runs (33 atoms): 750 to 1,153 s each on 16 vCPUs (AMD EPYC, Intel Xeon).", "single points on a molecule, up to r²SCAN+rVV10, in VASP (33 atoms): 261 s on 16 vCPUs (AMD EPYC).", "single points on a molecule, up to PBE0, in VASP (33 atoms): 188 s on 16 vCPUs (AMD EPYC)."]}